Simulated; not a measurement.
{"material": "amorphous SiO₂/largely crystalline HfO₂ with an oxide layer of 50% Ge and 50% V, at 3.6×10¹⁴ cations/cm²", "family": "thinner and thicker dipole layers between amorphous silica and largely crystalline hafnia", "design": {"dopant": "V", "codopant": "Ge", "share": 50, "cations": 4}, "added_cations_1e14_per_cm2": {"Ge": 1.81, "V": 1.81}, "method": "Learned potentials made this structure. NEP89 quenched the two films, and PET-MAD relaxed them, and then, with every mass set to 25 u, melted the middle of the stack at 5000 K, held it at 3200 K for 4.5 ps, cooled it to 1400 K in 9 ps and then to 100 K, and relaxed it. r²SCAN at 500 eV (PAW, Γ point, dipole correction) then relaxed it for up to 12 steps, towards 0.12 eV/Å. Atoms tagged 0 stayed where the potentials put them, and those tagged 2 moved as one body. The undoped stacks' and crystalline oxides' values were calculated beforehand in the DFT code, with the same PAW files. A threshold shift is the vacuum step of a blank, which is the same stack with a layer of HfO₂, less this stack's. The blank's layer has as many cations as this one. What HSE06 adds to the blank is taken from a blank with eight. No cell was tested for whether bonds still join the silica to the hafnia.", "check_against_measurements": "At this dose the method failed its check. With La, Al and Y, mean shifts from the blank were 0.165 V off, where predicting no shift gives 0.166, though the three came out in the measured order. From the stack with no layer, which wasn't the check's zero, they were 0.05 V off. The measured values were interpolated or scaled from other doses, and the other elements and quantities are unchecked at this one. No measured shift was compared for Ge. No measured shift was compared for V.", "limits": "There is no silicon channel, gate metal or fixed charge, and the layer was put at the interface by hand. The potentials have no explicit long-range electrostatics. PET-MAD's energies favour large dipoles more than r²SCAN's do, so it probably exaggerates differences between layers. The slab's free faces can set its gap. The melt's height is fixed by an assumed volume for each oxide, which the added thickness mostly repeats.", "note": "This is one small glass. Its step scatters from glass to glass by 0.6 to 1.2 V, depending on the layer, so only the mean of many is a prediction. A state's shares are as the DFT code divides it among the atoms, and another division would give other shares.", "zero_of_the_shifts": "The blank only adds HfO₂ to HfO₂, which should shift nothing, yet its vacuum step lies 0.21 ± 0.05 V from that of the stack with no layer, for an unknown cause. So the zero of these shifts is unsure by about that much, and those from the blank were mostly more negative than the measured ones. This layer's mean shift is negative from the blank and positive from the stack with no layer, so the calculation doesn't show which way it moves a threshold.", "threshold_shift_of_all_cells_V": {"mean": -0.14, "standard_error": 0.072, "cells": 121, "mean_from_the_stack_with_no_layer": 0.063}, "r2SCAN": {"vacuum_step_hafnia_less_silica_eV": -2.029, "slab_gap_eV": 2.695, "highest_filled_state_shares": {"Si": 0.04, "O": 0.96, "Hf": 0.0, "Ge": 0.0, "V": 0.01}, "lowest_empty_state_shares": {"Si": 0.02, "O": 0.25, "Hf": 0.0, "Ge": 0.01, "V": 0.72}, "threshold_shift_V": 0.47, "largest_force_left_eV_per_angstrom": 0.077, "dopants": {"Ge": {"effective_coordination_number": 3.9, "oxygen_bond_angstrom": 1.752, "share_of_its_oxygens_on_Si": 0.12, "share_of_its_oxygens_on_Hf": 0.75}, "V": {"effective_coordination_number": 4.3, "oxygen_bond_angstrom": 1.748, "share_of_its_oxygens_on_Si": 0.56, "share_of_its_oxygens_on_Hf": 0.33}}, "Si_O_Si_bridges": 44, "oxygens_on_one_Si": 8, "O_O_bonds": 0}, "structure_from_the_learned_potentials": {"cell_angstrom": [10.5, 10.5, 28.0], "elements": "Si O Si O Si O Si Si O O O Si O Si O O O Si O O O O Si O Si O O O O Si O O O O O O Si Si Si Si Si O O O O O Si O O O O O O O O O Si O O O Si Si O O O Si O Si O O Si Si O O Hf Hf O O Hf O Hf O O O O Hf Hf O Hf O Hf O O Hf O O O O O Hf O Hf O O O O Hf O O O O Hf O O Hf O O Hf Hf O O Hf O Hf Hf O Hf O O O Hf O O O Hf O O O O O O Hf Hf O Ge O O V V O O O Ge O O O O", "tags": "0101000011111101111111011001100100101110100001111000001000010100110100101212211221211221122211122111212111112212111122111222121212212212221212221111111111111", "positions_angstrom": [[3.743, 9.258, 7.291], [4.057, 1.836, 11.203], [0.996, 9.025, 6.449], [2.379, 3.327, 10.037], [5.669, 6.847, 7.457], [3.729, 0.395, 7.504], [1.188, 6.043, 6.13], [9.689, 3.949, 5.898], [8.628, 9.094, 12.655], [5.503, 5.995, 12.619], [5.959, 3.445, 12.7], [8.75, 1.172, 9.386], [1.132, 7.417, 10.078], [1.264, 4.092, 10.945], [6.398, 7.084, 8.882], [2.913, 4.455, 15.068], [6.141, 2.228, 15.257], [5.867, 4.684, 11.658], [0.382, 3.262, 12.015], [9.108, 10.35, 10.323], [4.683, 4.331, 10.609], [3.409, 2.166, 13.948], [3.985, 4.706, 6.251], [9.737, 1.085, 12.536], [4.037, 1.268, 12.726], [5.349, 4.508, 5.325], [6.988, 3.467, 7.159], [8.842, 2.407, 10.458], [3.139, 10.415, 12.732], [10.188, 5.199, 8.564], [9.614, 4.097, 7.526], [0.525, 9.561, 12.353], [8.946, 6.193, 8.848], [3.477, 3.138, 6.49], [1.863, 5.403, 11.701], [4.702, 2.614, 8.571], [2.765, 2.803, 15.301], [8.734, 7.493, 12.398], [3.987, 2.988, 10.053], [4.295, 1.884, 7.187], [9.403, 2.558, 12.017], [2.595, 9.152, 6.141], [4.532, 5.652, 7.501], [8.241, 4.316, 5.193], [0.747, 9.041, 8.06], [0.135, 4.593, 9.936], [1.252, 6.904, 11.633], [8.02, 7.413, 10.952], [10.261, 6.911, 12.307], [8.18, 1.117, 6.155], [0.695, 7.567, 5.782], [9.844, 1.242, 8.164], [0.072, 10.287, 5.961], [0.232, 5.026, 5.312], [2.001, 9.887, 10.392], [2.716, 5.594, 5.726], [6.854, 4.629, 6.008], [5.634, 1.477, 6.374], [7.288, 1.22, 8.566], [3.703, 2.545, 16.693], [9.772, 1.103, 6.513], [9.591, 10.151, 11.897], [5.046, 8.304, 6.954], [3.22, 8.6, 8.684], [7.098, 5.086, 10.637], [7.605, 6.398, 9.777], [6.85, 6.189, 6.517], [1.733, 8.716, 9.301], [0.929, 5.877, 7.741], [10.278, 2.436, 5.714], [2.076, 9.496, 11.974], [7.044, 1.832, 7.069], [4.232, 10.079, 17.117], [3.048, 3.126, 20.794], [5.487, 1.328, 17.172], [1.799, 6.618, 22.381], [5.902, 4.872, 22.804], [7.915, 6.73, 13.586], [2.748, 9.97, 18.524], [0.653, 4.869, 22.807], [1.8, 3.12, 22.381], [1.165, 10.137, 17.035], [8.298, 3.12, 20.795], [6.913, 1.24, 18.671], [9.108, 0.406, 16.947], [9.711, 8.368, 21.276], [7.05, 3.121, 22.381], [6.901, 6.791, 17.091], [2.989, 2.924, 18.689], [0.655, 8.369, 22.801], [4.462, 8.372, 21.276], [5.577, 10.122, 20.991], [4.048, 4.78, 18.97], [5.686, 5.166, 17.295], [6.07, 5.167, 15.242], [0.655, 1.371, 22.804], [8.296, 6.623, 20.794], [9.498, 1.376, 19.195], [1.608, 7.421, 15.352], [5.557, 8.408, 17.208], [3.096, 4.874, 22.753], [8.199, 6.823, 18.682], [0.325, 6.617, 20.991], [6.966, 5.073, 18.873], [0.189, 4.946, 15.387], [9.435, 8.523, 19.126], [8.228, 10.198, 18.721], [6.899, 8.607, 18.734], [0.327, 3.121, 20.99], [3.046, 10.12, 20.793], [9.299, 8.803, 15.499], [9.712, 4.868, 21.278], [1.793, 1.208, 18.846], [5.659, 7.812, 14.949], [0.318, 1.541, 17.408], [1.806, 5.69, 17.364], [8.347, 1.374, 22.752], [1.798, 10.119, 22.378], [0.377, 8.286, 16.668], [4.314, 1.399, 19.042], [1.704, 8.177, 18.418], [9.712, 1.371, 21.277], [5.904, 1.37, 22.806], [7.048, 6.621, 22.38], [7.871, 3.151, 18.728], [3.097, 8.371, 22.751], [3.018, 6.679, 18.667], [3.096, 1.372, 22.746], [4.217, 8.367, 19.09], [8.344, 4.872, 22.749], [4.462, 4.872, 21.277], [9.402, 4.913, 19.185], [8.347, 8.371, 22.753], [8.296, 10.122, 20.795], [10.367, 4.742, 17.363], [5.576, 3.121, 20.992], [3.047, 6.621, 20.794], [5.905, 8.373, 22.803], [6.151, 3.226, 17.536], [0.323, 10.12, 20.991], [1.128, 3.387, 18.152], [4.464, 1.371, 21.275], [7.05, 10.121, 22.382], [5.576, 6.623, 20.989], [8.273, 10.196, 15.539], [8.309, 3.051, 13.087], [4.316, 6.721, 17.131], [6.251, 6.462, 14.16], [6.776, 2.098, 13.724], [7.922, 0.739, 14.233], [1.334, 2.204, 15.738], [2.374, 7.91, 12.266], [1.745, 5.684, 15.514], [9.701, 6.707, 17.321], [5.603, 0.926, 13.049], [9.157, 3.122, 17.192], [6.726, 10.076, 16.497]]}, "structure_after_r2SCAN": {"cell_angstrom": [10.5, 10.5, 28.0], "elements": "Si O Si O Si O Si Si O O O Si O Si O O O Si O O O O Si O Si O O O O Si O O O O O O Si Si Si Si Si O O O O O Si O O O O O O O O O Si O O O Si Si O O O Si O Si O O Si Si O O Hf Hf O O Hf O Hf O O O O Hf Hf O Hf O Hf O O Hf O O O O O Hf O Hf O O O O Hf O O O O Hf O O Hf O O Hf Hf O O Hf O Hf Hf O Hf O O O Hf O O O Hf O O O O O O Hf Hf O Ge O O V V O O O Ge O O O O", "tags": "0101000011111101111111011001100100101110100001111000001000010100110100101212211221211221122211122111212111112212111122111222121212212212221212221111111111111", "positions_angstrom": [[3.743, 9.258, 7.291], [4.046, 1.875, 11.066], [0.996, 9.025, 6.449], [2.378, 3.413, 9.942], [5.669, 6.847, 7.457], [3.729, 0.395, 7.504], [1.188, 6.043, 6.13], [9.689, 3.949, 5.898], [8.695, 9.142, 12.591], [5.529, 6.172, 12.41], [5.995, 3.581, 12.562], [8.754, 1.188, 9.369], [1.14, 7.461, 10.049], [1.313, 4.164, 10.906], [6.398, 7.084, 8.882], [3.078, 4.778, 14.72], [6.312, 2.435, 15.049], [5.856, 4.807, 11.523], [0.483, 3.309, 11.988], [9.131, 10.379, 10.304], [4.655, 4.424, 10.517], [3.498, 2.393, 13.702], [3.985, 4.706, 6.251], [9.869, 1.15, 12.46], [4.076, 1.358, 12.59], [5.349, 4.508, 5.325], [6.988, 3.467, 7.159], [8.906, 2.442, 10.404], [3.18, 10.506, 12.694], [10.188, 5.199, 8.564], [9.614, 4.097, 7.526], [0.588, 9.601, 12.342], [8.946, 6.193, 8.848], [3.477, 3.138, 6.49], [1.934, 5.467, 11.65], [4.702, 2.614, 8.571], [2.896, 3.142, 14.997], [8.817, 7.546, 12.33], [3.976, 3.066, 9.981], [4.295, 1.884, 7.187], [9.51, 2.614, 11.933], [2.595, 9.152, 6.141], [4.532, 5.652, 7.501], [8.241, 4.316, 5.193], [0.747, 9.041, 8.06], [0.128, 4.656, 9.962], [1.314, 6.962, 11.587], [8.065, 7.444, 10.912], [10.335, 6.962, 12.273], [8.18, 1.117, 6.155], [0.695, 7.567, 5.782], [9.844, 1.242, 8.164], [0.072, 10.287, 5.961], [0.232, 5.026, 5.312], [2.01, 9.948, 10.359], [2.716, 5.594, 5.726], [6.854, 4.629, 6.008], [5.634, 1.477, 6.374], [7.288, 1.22, 8.566], [3.841, 2.895, 16.374], [9.772, 1.103, 6.513], [9.666, 10.203, 11.855], [5.046, 8.304, 6.954], [3.22, 8.6, 8.684], [7.128, 5.096, 10.549], [7.626, 6.43, 9.749], [6.85, 6.189, 6.517], [1.741, 8.757, 9.291], [0.929, 5.877, 7.741], [10.278, 2.436, 5.714], [2.134, 9.56, 11.939], [7.044, 1.832, 7.069], [4.404, 10.416, 16.764], [3.231, 3.486, 20.411], [5.647, 1.639, 16.884], [1.982, 6.978, 21.997], [6.085, 5.233, 22.421], [7.987, 6.78, 13.503], [2.922, 10.337, 18.163], [0.836, 5.229, 22.424], [1.983, 3.48, 21.997], [1.342, 10.483, 16.693], [8.48, 3.48, 20.412], [7.076, 1.563, 18.356], [9.266, 0.767, 16.558], [9.894, 8.728, 20.893], [7.232, 3.481, 21.998], [7.048, 7.091, 16.758], [3.12, 3.274, 18.332], [0.838, 8.729, 22.418], [4.645, 8.732, 20.893], [5.759, 10.482, 20.608], [4.221, 5.134, 18.623], [5.814, 5.473, 17.05], [6.06, 5.382, 15.008], [0.837, 1.731, 22.42], [8.479, 6.984, 20.411], [9.65, 1.73, 18.81], [1.825, 7.777, 15.055], [5.716, 8.712, 16.898], [3.278, 5.234, 22.37], [8.381, 7.14, 18.305], [0.508, 6.977, 20.608], [7.162, 5.399, 18.564], [0.385, 5.322, 14.98], [9.637, 8.882, 18.713], [8.376, 10.512, 18.328], [7.078, 8.896, 18.43], [0.51, 3.481, 20.607], [3.229, 10.48, 20.41], [9.461, 9.067, 15.248], [9.895, 5.229, 20.894], [1.951, 1.565, 18.5], [5.765, 8.081, 14.654], [0.472, 1.865, 17.054], [1.973, 6.019, 17.017], [8.529, 1.734, 22.369], [1.981, 10.479, 21.995], [0.57, 8.604, 16.381], [4.451, 1.736, 18.695], [1.88, 8.534, 18.094], [9.895, 1.731, 20.894], [6.087, 1.731, 22.423], [7.231, 6.982, 21.996], [8.05, 3.471, 18.366], [3.279, 8.731, 22.368], [3.168, 7.027, 18.304], [3.279, 1.733, 22.363], [4.39, 8.715, 18.722], [8.526, 5.232, 22.366], [4.645, 5.232, 20.894], [9.607, 5.252, 18.8], [8.53, 8.731, 22.37], [8.479, 10.482, 20.412], [10.514, 5.053, 16.937], [5.758, 3.481, 20.609], [3.23, 6.981, 20.411], [6.088, 8.734, 22.42], [6.288, 3.547, 17.263], [0.506, 10.48, 20.608], [1.273, 3.73, 17.789], [4.647, 1.731, 20.892], [7.233, 10.481, 21.998], [5.758, 6.983, 20.606], [8.425, 10.434, 15.23], [8.389, 3.157, 12.951], [4.464, 7.049, 16.796], [6.286, 6.664, 13.939], [6.84, 2.246, 13.487], [7.91, 0.815, 13.878], [1.446, 2.583, 15.411], [2.451, 7.972, 12.192], [1.943, 6.038, 15.165], [9.887, 7.017, 16.958], [5.639, 1.046, 12.889], [9.285, 3.464, 16.794], [6.943, 10.348, 16.279]]}, "run_times": ["melt and quench of 2 cells with the learned potential PET-MAD, 64 runs (157 atoms): 1,964 to 4,456 s each on 4 vCPUs (AMD EPYC, Intel Xeon).", "r²SCAN relaxation, 128 runs (157 atoms): 90 to 927 s each on 16 vCPUs (AMD EPYC, Intel Xeon).", "HSE06 single point, 4 runs (157 atoms): 409 to 701 s each on 16 vCPUs (AMD EPYC)."]}